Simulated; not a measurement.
{"formula": "Ni5AuZn6", "space_group": "Cmmm", "property": "Bader charges", "method": {"name": "r²SCAN, with Bader's analysis of the density", "program": "our DFT code", "known_error": "In our tests on over 100 crystals, our DFT code's and VASP's mean charges of an element differed by 0.01 e in the median, and by about 0.3 e at most, in perchlorates, where our DFT code's match a calculation with all the electrons."}, "notes": ["Sites are numbered by element in the order of the structure's list, and are given only where an element's atoms differ by 0.05 e or more.", "A Bader charge is not an oxidation state: in a salt it's usually smaller, and in an alloy it also counts how the atoms share the space.", "Our own script averages the atoms' charges, and gives any maximum of the density on a bond between two like atoms of a non-metal or metalloid to those atoms.", "Electrons between the atoms, as in an electride, count as an atom's unless the density has a maximum there.", "The values leave out spin–orbit coupling."], "values": {"mean_charges_e": {"Ni": -0.2, "Au": -0.77, "Zn": 0.29}, "charges_of_unlike_sites_e": {"Ni1": -0.24, "Ni2": -0.25, "Ni3": -0.12, "Zn1": 0.33, "Zn2": 0.28}, "mean_basin_volumes_Å3": {"Ni": 12.2, "Au": 18.6, "Zn": 11.2}}, "structure": {"cell": {"a": 3.79, "b": 11.415, "c": 6.797}, "sites": [["Ni", "2a", 0, 0, 0], ["Ni", "4i", 0, 0.3338, 0], ["Ni", "4j", 0, 0.329, 0.5], ["Au", "2d", 0, 0, 0.5], ["Zn", "4l", 0, 0.5, 0.2322], ["Zn", "8n", 0, 0.1713, 0.2406]], "relaxed_in": "r²SCAN", "starting_structure": "a calculated one from the Alexandria database"}, "ground_state": {"method": "r²SCAN", "program": "our DFT code", "energy_above_hull_meV_per_atom": 16, "magnetic_order": "none"}, "run_times": {"this_property": ["Our DFT code, r²SCAN single point with Bader charges (12 atoms, 540 k-points): 64 s on 4 vCPUs (AMD EPYC)."]}}